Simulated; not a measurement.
{"material": "P4/mmm FePt(100) on Pm-3n Nb₃Te(110)", "family": "joints between two conductors", "design": {"substrate": "Nb3Te", "film": "FePt", "fit": 1}, "method": "One abrupt interface between two stoichiometric slabs in vacuum, at 0 K, with the film strained to the substrate. Indices are on the axes of each space group's standard setting. Each crystal was relaxed beforehand in r²SCAN+rVV10 in VASP. The learned potential PET-MAD ranked its faces and endings, and with D3 chose the arrangement, and but for magnetic metals and some other magnets set the film's thinning and inner displacements and each slab's far face, which DFT holds as they are. r²SCAN+rVV10 in our DFT code (PAW, 480 eV, dipole correction) relaxed up to 6 Å on each side of the interface, and the same atoms of each slab alone, for up to three pairs of endings. The values are those of the pair with the highest work of separation less the cost of its two cuts, which is the potential's less what the bare slabs gain in DFT.", "check_against_measurements": {"summary": "The works were compared with published values for 30 pairs. The 6 pairs of solid elements, whose values rest on estimated surface energies, were 0.27 J/m² off (root mean square), but the 24 of a metal on a carbide, nitride or boride, mostly measured as liquid drops and then raised by 28% (the median by which the solid metals' calculated surface energies exceed their liquids' measured surface tensions), were 1.3 J/m² too high on average, and their differences hardly beat predicting none (1.15 against 1.26 J/m²). The work functions of 41 faces, nearly all of elements, were 0.31 eV off, and 0.11 eV too low on average. Works between other compounds, and the distance, are unchecked. About a fifth of the library was added after this comparison: most of its magnets, ordered alloys and semimetals, every crystal of over 24 atoms, and those with Pr, Nd or a noble gas.", "properties": {"work of separation": {"bar": "missed, with an error in a change of 1.18 J/m², against a bar of 0.45 and 1.44 for predicting no change", "least_change_taken_as_resolved": "1.45 J/m²"}, "contact potential": {"bar": "missed, with an error in a change of 0.41 eV, against a bar of 0.30 and 0.82 for predicting no change", "least_change_taken_as_resolved": "0.45 eV"}}}, "warnings": ["Nothing tests how far the two crystals would react in time, or whether this interface could be grown. Other faces, endings or oxygen contents can give very different values."], "caution": "Some of these results are doubtful; see the notes after them.", "substrate": {"formula": "Nb3Te", "space_group": "Pm-3n", "lattice_lengths_A": [5.254, 5.254, 5.254], "face": "(110)", "cells_in_the_ending": 1, "outer_planes_before_relaxing": "Nb₂, Nb₂ at 0.9 Å, Nb₂ at 1.9 Å, Te₂ at 2.8 Å", "on_the_relaxed_bare_face": "each element's outermost atom lies at a depth of 0.0 Å for Nb and 2.7 Å for Te", "bare_work_function_eV": 3.61}, "film": {"formula": "FePt", "space_group": "P4/mmm", "lattice_lengths_A": [2.727, 2.727, 3.709], "face": "(100)", "cells_in_the_ending": 1, "outer_planes_before_relaxing": "Pt, Fe at 1.4 Å, Pt at 2.7 Å", "on_the_relaxed_bare_face": "each element's outermost atom lies at a depth of 0.0 Å for Pt and 1.3 Å for Fe", "note": "The lattice lengths are the unstrained crystal's, and the bare levels the strained film's.", "bare_work_function_eV": 4.97}, "fit": "4 cells of FePt(100) on 1 of Nb₃Te(110), with [010] along [001], in 39.0 Å² and 72 atoms; the film is strained by +0.1% and −3.7% in the plane and +1.9% along its normal", "values": {"work_of_separation_J_per_m2": 4.88, "shortest_distance_across_A": 2.62, "contact_potential_eV": 1.37}, "standard_errors": {}, "definitions": {"work_of_separation_J_per_m2": "The energy to part the interface into two relaxed slabs, with the film still strained.", "shortest_distance_across_A": "The shortest distance between an atom of the substrate and one of the film.", "contact_potential_eV": "The film's work function less the substrate's, on the bare faces that join."}, "search": ["the learned potential PET-MAD, with D3's dispersion, relaxed 48 placings of 6 pairs of endings, and has a work of separation of 5.38 J/m² for this one", "Nb₃Te ends, before relaxing and in one cell of its face, in Nb₂, Nb₂ at 0.9 Å, Nb₂ at 1.9 Å, Te₂ at 2.8 Å", "FePt ends, before relaxing and in one cell of its face, in Pt, Fe at 1.4 Å, Pt at 2.7 Å", "FePt's (100) is (110) on the fcc-like axes that are often used for it", "the potential has no spin, and was given Cr in place of Fe", "in the search, ferromagnetic FePt kept its bulk's structure throughout"], "other_endings": ["in the same DFT with FePt ending in Fe, Pt at 1.4 Å, Fe at 2.7 Å, which ranks 0.54 J/m² behind: contact potential +0.27 eV and work of separation 4.03 J/m², with a bare work function of 3.87 eV for FePt and Fe–Nb nearest across (its joined cell's furthest atom, of Fe, moved 1.22 Å; less sure, for a rearranged joined cell)"], "bonding": "shortest distance across 2.62 Å (Pt–Nb, the film's atom first); contacts within 1.17 times their covalent radii and 0.7 Å of both atoms' shortest: Pt–Nb 35.9 per nm² at 2.62–3.06 Å, Fe–Nb 5.1 per nm² at 2.91–2.92 Å", "structure": {"cell_A": [[5.254, 0.0, 0.0], [0.0, 7.43, 0.0], [0.0, 0.0, 40.96]], "symbols": "Te Te Nb Nb Nb Nb Nb Nb Te Te Nb Nb Nb Nb Nb Nb Te Te Nb Nb Nb Nb Nb Nb Te Te Nb Nb Nb Nb Nb Nb Fe Pt Fe Pt Fe Pt Fe Pt Fe Pt Fe Pt Fe Pt Fe Pt Fe Pt Fe Pt Fe Pt Fe Pt Fe Pt Fe Pt Fe Pt Fe Pt Fe Pt Fe Pt Fe Pt Fe Pt", "substrate_atoms": 32, "positions_from_the_learned_potential_A": [[0.0, 0.01, 6.64], [2.62, 3.7, 6.65], [2.63, 6.59, 7.62], [5.25, 4.56, 7.62], [1.31, 1.86, 8.56], [3.94, 1.86, 8.56], [2.63, 4.69, 9.4], [5.25, 6.46, 9.4], [0.0, 3.72, 10.37], [2.63, 0.0, 10.37], [2.63, 2.78, 11.26], [5.25, 0.93, 11.26], [1.31, 5.57, 12.2], [3.94, 5.57, 12.2], [2.63, 0.93, 13.13], [0.0, 2.79, 13.13], [0.0, 0.0, 14.06], [2.63, 3.71, 14.06], [2.63, 6.5, 14.99], [0.0, 4.64, 14.99], [1.26, 1.86, 15.94], [3.89, 1.85, 15.94], [2.64, 4.54, 16.87], [0.01, 6.59, 16.87], [5.23, 3.79, 17.65], [2.6, 7.35, 17.66], [2.16, 2.45, 18.96], [4.8, 1.25, 18.93], [1.79, 4.96, 19.53], [4.41, 6.16, 19.53], [1.81, 0.06, 20.36], [4.44, 3.62, 20.36], [4.44, 7.41, 34.32], [0.5, 5.56, 32.93], [4.44, 7.41, 31.54], [0.5, 5.56, 30.15], [4.44, 7.41, 28.76], [0.5, 5.56, 27.37], [4.44, 7.41, 25.98], [0.5, 5.56, 24.59], [4.44, 7.41, 23.2], [0.5, 5.56, 21.81], [4.44, 3.7, 34.32], [0.5, 1.84, 32.93], [4.44, 3.7, 31.54], [0.5, 1.84, 30.15], [4.44, 3.7, 28.76], [0.5, 1.84, 27.37], [4.44, 3.7, 25.98], [0.5, 1.84, 24.59], [4.44, 3.7, 23.2], [0.5, 1.84, 21.81], [1.81, 7.41, 34.32], [3.13, 5.56, 32.93], [1.81, 7.41, 31.54], [3.13, 5.56, 30.15], [1.81, 7.41, 28.76], [3.13, 5.56, 27.37], [1.81, 7.41, 25.98], [3.13, 5.56, 24.59], [1.81, 7.41, 23.2], [3.13, 5.56, 21.81], [1.81, 3.7, 34.32], [3.13, 1.84, 32.93], [1.81, 3.7, 31.54], [3.13, 1.84, 30.15], [1.81, 3.7, 28.76], [3.13, 1.84, 27.37], [1.81, 3.7, 25.98], [3.13, 1.84, 24.59], [1.81, 3.7, 23.2], [3.13, 1.84, 21.81]], "relaxed_positions_A": [[0.0, 0.01, 6.64], [2.62, 3.7, 6.65], [2.63, 6.59, 7.62], [5.25, 4.56, 7.62], [1.31, 1.86, 8.56], [3.94, 1.86, 8.56], [2.63, 4.69, 9.4], [5.25, 6.46, 9.4], [0.0, 3.72, 10.37], [2.63, 0.0, 10.37], [2.63, 2.78, 11.26], [5.25, 0.93, 11.26], [1.31, 5.57, 12.2], [3.94, 5.57, 12.2], [2.63, 0.93, 13.13], [0.0, 2.79, 13.13], [0.0, 0.0, 14.06], [2.63, 3.71, 14.06], [2.63, 6.5, 14.99], [0.0, 4.64, 14.99], [1.27, 1.85, 15.93], [3.9, 1.86, 15.93], [2.65, 4.56, 16.9], [0.02, 6.58, 16.9], [5.25, 3.79, 17.67], [2.62, 7.35, 17.67], [2.28, 2.45, 18.95], [4.92, 1.26, 18.94], [1.77, 4.93, 19.63], [4.4, 6.2, 19.63], [1.79, 0.05, 20.41], [4.43, 3.64, 20.4], [4.46, 7.42, 34.31], [0.52, 5.56, 32.92], [4.46, 7.42, 31.53], [0.52, 5.56, 30.14], [4.46, 7.42, 28.75], [0.52, 5.56, 27.36], [4.45, 7.42, 26.0], [0.52, 5.55, 24.64], [4.46, 7.46, 23.23], [0.49, 5.57, 21.93], [4.46, 3.7, 34.31], [0.52, 1.85, 32.92], [4.46, 3.7, 31.53], [0.52, 1.85, 30.14], [4.46, 3.7, 28.75], [0.52, 1.85, 27.36], [4.46, 3.7, 25.99], [0.52, 1.85, 24.61], [4.45, 3.7, 23.32], [0.52, 1.86, 21.81], [1.83, 7.42, 34.31], [3.14, 5.56, 32.92], [1.83, 7.42, 31.53], [3.14, 5.56, 30.14], [1.83, 7.42, 28.75], [3.14, 5.56, 27.36], [1.83, 7.42, 25.99], [3.14, 5.56, 24.64], [1.82, 7.42, 23.32], [3.11, 5.56, 21.93], [1.83, 3.7, 34.31], [3.14, 1.85, 32.92], [1.83, 3.7, 31.53], [3.14, 1.85, 30.14], [1.83, 3.7, 28.75], [3.14, 1.85, 27.36], [1.83, 3.7, 26.0], [3.14, 1.84, 24.61], [1.83, 3.67, 23.22], [3.15, 1.83, 21.81]], "largest_force_eV_per_A": 0.057}, "notes_on_the_results": {"warnings": ["The joined cell has rearranged, moving an atom of Nb in Nb₃Te by 1.2 Å, and another search could end elsewhere."]}, "run_times": ["structure search with the learned potential PET-MAD and D3 (72 atoms): 182 s on 16 vCPUs (AMD EPYC).", "r²SCAN+rVV10 relaxation of a slab in our DFT code, 7 runs (32 to 72 atoms): 46 to 1,457 s each on 16 vCPUs (AMD EPYC).", "r²SCAN+rVV10 single point of a slab in our DFT code, 5 runs (32 to 72 atoms): 24 to 323 s each on 16 vCPUs (AMD EPYC, Intel Xeon)."]}